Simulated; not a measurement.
{"reaction": "MoO2(acac)2 + H2 → MoO2H(acac) + Hacac", "what": "Exchange of acac in bis(acetylacetonato)dioxomolybdenum with H2, in the gas", "ligands": {"acac": "acetylacetonato"}, "about": "Each species is calculated as one uncharged molecule in vacuum, in its lowest form found, whatever its form in a real solid, liquid or vapour. Molecules are chosen to fill series, and some have never been made.", "series": ["Exchange of X in MoO2X2 with H2, in the gas"], "method": {"program": "The DFT code, in Gaussian basis sets, with all electrons and scalar relativity (X2C).", "structures": "Shapes, conformers and spins were searched with the learned potential OrbMol-v2. The lowest few of each spin were then relaxed in PBE0-D3(BJ), which also gave the harmonic vibrations. That used x2c-TZVPPall on C and H, and the energies' basis on other atoms.", "energies": "Single points on those structures, each with a search for lower electronic states, in x2c-TZVPPall (quadruple zeta from K on) with added diffuse functions, and with no counterpoise correction. Open shells are unrestricted, and so is a singlet where that lowers it. Each species has the spin that is lowest in ωB97M-V, which is the main method. ωB97M(2) is a double hybrid.", "CCSD(T)": "On restricted Hartree–Fock orbitals, in x2c-TZVPPall, plus MP2's change on going to x2c-QZVPPall with added diffuse functions. Hf to Hg instead have cc-pwCVTZ-PP and cc-pwCVQZ-PP, with core potentials. The valence is correlated, with any shells just under it, and the rest is frozen. It isn't extrapolated to a complete basis.", "thermal_terms": "An ideal gas at 1 bar, of rigid rotors with PBE0-D3(BJ)'s unscaled harmonic vibrations. The entropy of modes under about 100 cm⁻¹ is damped by Grimme's formula. Only one conformer counts, so entropies and free energies of floppy molecules are rough. All the methods share these terms, and the spin–orbit shift.", "charges_and_bond_orders": "Intrinsic charges and spin populations come from the DFT code's own form of intrinsic atomic orbitals, and bond orders are Wiberg–Mayer indices in similar orbitals.", "spin_orbit_coupling": "Its shift is that of self-consistent two-component PBE0, in a triple-zeta basis with spin–orbit core potentials on heavy atoms. A light degenerate radical has its first-order lowering instead, and a free F, Cl or Br atom has its hydride's shift plus that lowering (an atom's from the DFT code's built-in PBE atom)."}, "check_against_measurements": "This reaction counts as unchecked, as the check had too few cases like it. On 30 measured exchange enthalpies (nearly all the mean, per ligand, of replacing all of a centre's halides, methyls or hydrides with HF or water), ωB97M-V is off by a mean of 5 kJ/mol (11%), and passes the marks that were set beforehand.", "check_of_the_search": "Of 139 random reactions that were searched again, with 2.5 times the effort and other random starts, 0 of 263 species and 2 of 32 saddles came out over 4 kJ/mol lower. The largest fall in a barrier was 41 kJ/mol (13%). The reaction enthalpies moved by a mean of 0.1 kJ/mol (0.04%). That leaves out 1 whose repeat hadn't ended.", "products_less_reactants": {"enthalpy_at_298_K_kJ_per_mol": {"ωB97M-V": 107.3, "PBE0-D3(BJ)": 99.0, "r²SCAN-D4": 124.5, "ωB97M(2)": 122.0, "CCSD(T)": 119.8}, "agreement": "The 5 values agree on its sign. They span 25 kJ/mol, or 24% of ωB97M-V's.", "its_parts_kJ_per_mol": {"ωB97M-V electronic energy": 95.9, "spin–orbit shift": -0.1, "PBE0-D3(BJ) zero-point energy": 18.7, "heating to 298 K": -7.2}, "PBE0-D3(BJ)_entropy_at_298_K_J_per_mol_K": 91, "ωB97M-V_Gibbs_energy_at_1_bar_kJ_per_mol": {"298 K": 80, "500 K": 61, "700 K": 44}, "D3(BJ)_dispersion's_part_of_PBE0's_value_kJ_per_mol": 20.0}, "barrier": {"path": "One step, in the reactant's spin, in which one molecule of the co-reactant binds to the centre, and passes a hydrogen to the leaving ligand's donor atom. No other mechanism was searched, and one may be faster.", "search": "It's the lowest found in 24 tries with the learned potential OrbMol-v2, refined in PBE0-D3(BJ). Only the potential's own saddle, which lies close by, was followed downhill to both sides.", "check_against_measurements": "This kind of step is unchecked, as the check had no such case. A check on 9 measured activation energies (of β-hydride elimination from alkyls of B, Al and Ga, and of the decay of SiH4, Si2H6 and GeH4) missed its marks, as only 5 gave a saddle in PBE0. With ωB97M-V added for such saddles, 9 of the same cases give one, and ωB97M-V is off by a mean of 10 kJ/mol (6.3%), and most on Si2H6, whose saddle lies under its products. Its changes between like molecules are 83% off, and too few are clear for a verdict.", "from_the_separate_reactants_to_the_saddle_without_tunnelling": {"enthalpy_at_298_K_kJ_per_mol": {"ωB97M-V": 152.1, "PBE0-D3(BJ)": 136.2, "r²SCAN-D4": 142.7, "ωB97M(2)": 150.0, "CCSD(T)": 149.8}, "agreement": "The 5 values agree on its sign. They span 16 kJ/mol, or 10% of ωB97M-V's.", "its_parts_kJ_per_mol": {"ωB97M-V electronic energy": 147.7, "spin–orbit shift": 0.0, "PBE0-D3(BJ) zero-point energy": 11.0, "heating to 298 K": -6.5}, "PBE0-D3(BJ)_entropy_at_298_K_J_per_mol_K": -103, "ωB97M-V_Gibbs_energy_at_1_bar_kJ_per_mol": {"298 K": 183, "500 K": 206, "700 K": 229}, "D3(BJ)_dispersion's_part_of_PBE0's_value_kJ_per_mol": -7.0}, "saddle_in_PBE0-D3(BJ)": {"imaginary_wavenumber_cm⁻¹": 337, "breaking": [{"bond": "H–H", "length_Å": 0.836, "order": 0.64}, {"bond": "Mo–O", "length_Å": 3.585, "order": 0.04}], "forming": [{"bond": "O–H", "length_Å": 1.519, "order": 0.18}, {"bond": "Mo–H", "length_Å": 1.945, "order": 0.2}], "moving_hydrogen's_intrinsic_charge_e": 0.18, "centre's_intrinsic_charge_e": 1.74, "atoms_Å": "Mo 0.000 0.000 0.000; O 1.186 -1.188 0.027; O -0.039 0.518 -1.589; C -4.646 -2.105 2.329; C -3.621 -1.295 1.580; O -2.992 -1.856 0.674; C -3.479 0.067 1.989; C -2.628 0.997 1.458; C -2.609 2.398 1.985; O -1.803 0.789 0.488; H -4.714 -3.103 1.903; H -5.622 -1.616 2.288; H -4.366 -2.175 3.383; H -4.127 0.400 2.788; H -2.774 3.096 1.163; H -3.358 2.560 2.757; H -1.617 2.611 2.393; C 2.459 2.854 2.034; C 1.528 1.691 1.988; O 0.982 1.511 0.828; C 1.283 0.929 3.104; C 0.360 -0.148 3.145; C 0.096 -0.840 4.445; O -0.271 -0.552 2.151; H 1.929 3.755 1.717; H 2.876 3.005 3.027; H 3.269 2.692 1.319; H 1.790 1.201 4.018; H 0.617 -0.381 5.282; H -0.980 -0.840 4.631; H 0.405 -1.884 4.353; H -1.056 -1.539 -0.548; H -1.717 -1.448 -0.044"}}, "rates": {"method": "Transition-state theory for this one path, with no tunnelling or recrossing, for a free precursor molecule in 100 Pa of the co-reactant. It's capped where the step or its reverse would outrun the collisions of hard spheres 5 Å across. It's the forward rate alone, in the high-pressure limit, so a small molecule at a reactor's pressure can be far slower, and a surface far faster. The rates aren't checked against measurements, and an error of 10 kJ/mol changes one 8-fold at 300 °C. The methods share their entropies, whose error can be tenfold too, and isn't in the spread.", "200 °C": {"log10_of_the_rate_per_s": {"ωB97M-V": -12.4, "PBE0-D3(BJ)": -10.6, "r²SCAN-D4": -11.3, "ωB97M(2)": -12.1, "CCSD(T)": -12.1}, "spread_across_methods_in_powers_of_ten": 1.8, "in_ωB97M-V": {"set_by": "the saddle", "ΔH_kJ_per_mol": 150, "log10_of_the_prefactor_of_exp(−ΔH/RT)_per_s": 4.2}}, "300 °C": {"log10_of_the_rate_per_s": {"ωB97M-V": -9.4, "PBE0-D3(BJ)": -8.0, "r²SCAN-D4": -8.6, "ωB97M(2)": -9.2, "CCSD(T)": -9.2}, "spread_across_methods_in_powers_of_ten": 1.4, "in_ωB97M-V": {"set_by": "the saddle", "ΔH_kJ_per_mol": 149, "log10_of_the_prefactor_of_exp(−ΔH/RT)_per_s": 4.1}}, "400 °C": {"log10_of_the_rate_per_s": {"ωB97M-V": -7.4, "PBE0-D3(BJ)": -6.1, "r²SCAN-D4": -6.6, "ωB97M(2)": -7.2, "CCSD(T)": -7.2}, "spread_across_methods_in_powers_of_ten": 1.2, "in_ωB97M-V": {"set_by": "the saddle", "ΔH_kJ_per_mol": 148, "log10_of_the_prefactor_of_exp(−ΔH/RT)_per_s": 4.1}}}, "species": [{"species": "MoO2(acac)2", "name": "bis(acetylacetonato)dioxomolybdenum", "formula": "C10H14MoO6", "spin": "singlet", "starts_relaxed": {"by the learned potential": 32, "by DFT, until clearly higher": 2}, "in_PBE0-D3(BJ)": {"bonds_to_the_centre": [{"ligand": "O", "count": 2, "distances_Å": {"Mo–O": 1.675}, "bond_order": 1.86, "relaxed_force_constant_N_per_m": 818, "ligand's_intrinsic_charge_e": -0.5}, {"ligand": "acac", "count": 2, "binds": "by 2 of its 2 possible donor atoms", "distances_Å": {"Mo–O": [2.001, 2.218]}, "sum_of_those_bonds'_orders": 0.79, "ligand's_intrinsic_charge_e": -0.4}], "angles_degrees": {"O–Mo–O": [75, 80, 90, 96, 99, 105, 156, 165]}, "centre's_charge_e": {"intrinsic": 1.81, "Bader": 2.79}, "dipole_moment_D": 6.68, "highest_filled_level_eV": -7.14, "orbital_gap_eV": 5.04, "zero_point_energy_kJ_per_mol": 611.2, "entropy_at_298_K_J_per_mol_K": 602, "strongest_harmonic_infrared_bands_[cm⁻¹,km/mol]": [[1036, 247], [1442, 329], [1581, 1116], [1669, 581], [1691, 443]], "atoms_Å": "Mo 0.000 0.000 0.000; O 0.072 -1.328 -1.018; O -0.124 1.329 -1.011; C -0.744 2.505 3.694; C -1.041 1.568 2.564; O -0.106 1.334 1.769; C -2.332 1.014 2.444; C -2.705 0.180 1.412; C -4.100 -0.341 1.312; O -1.933 -0.221 0.469; H -0.486 3.482 3.281; H 0.133 2.144 4.234; H -1.581 2.613 4.381; H -3.077 1.276 3.180; H -4.074 -1.432 1.323; H -4.731 0.020 2.121; H -4.526 -0.040 0.353; C 0.931 -2.511 3.647; C 1.171 -1.573 2.505; O 0.196 -1.337 1.759; C 2.454 -1.020 2.319; C 2.774 -0.183 1.272; C 4.162 0.338 1.101; O 1.954 0.220 0.370; H 0.636 -3.484 3.247; H 1.806 -2.633 4.282; H 0.093 -2.141 4.240; H 3.236 -1.284 3.015; H 4.834 -0.025 1.876; H 4.538 0.039 0.121; H 4.137 1.429 1.115"}}, {"species": "H2", "name": "hydrogen", "formula": "H2", "smiles": "[H][H]", "spin": "singlet"}, {"species": "MoO2H(acac)", "name": "(acetylacetonato)hydridodioxomolybdenum", "formula": "C5H8MoO4", "spin": "singlet", "starts_relaxed": {"by the learned potential": 24, "by DFT, until clearly higher": 1}, "in_PBE0-D3(BJ)": {"bonds_to_the_centre": [{"ligand": "O", "count": 2, "distances_Å": {"Mo–O": 1.674}, "bond_order": 1.85, "relaxed_force_constant_N_per_m": 820, "ligand's_intrinsic_charge_e": -0.52}, {"ligand": "H", "count": 1, "distances_Å": {"Mo–H": 1.703}, "bond_order": 0.75, "relaxed_force_constant_N_per_m": 214, "ligand's_intrinsic_charge_e": -0.2}, {"ligand": "acac", "count": 1, "binds": "by 2 of its 2 possible donor atoms", "distances_Å": {"Mo–O": [2.039, 2.119]}, "sum_of_those_bonds'_orders": 0.83, "ligand's_intrinsic_charge_e": -0.38}], "angles_degrees": {"H–Mo–O": [71, 95, 96, 150], "O–Mo–O": [79, 101, 102, 111, 123, 125]}, "centre's_charge_e": {"intrinsic": 1.63, "Bader": 2.52}, "dipole_moment_D": 7.39, "highest_filled_level_eV": -7.87, "orbital_gap_eV": 5.31, "zero_point_energy_kJ_per_mol": 333.4, "entropy_at_298_K_J_per_mol_K": 457, "strongest_harmonic_infrared_bands_[cm⁻¹,km/mol]": [[1010, 232], [1056, 195], [1418, 186], [1593, 518], [1647, 608]], "atoms_Å": "Mo 0.000 0.000 0.000; O 0.852 -0.562 1.326; O 0.802 1.278 -0.725; H -1.065 0.986 0.891; C -3.997 -1.531 -1.161; C -2.506 -1.464 -1.191; O -1.989 -0.595 -0.423; C -1.780 -2.319 -2.019; C -0.396 -2.284 -2.063; C 0.378 -3.204 -2.943; O 0.310 -1.478 -1.369; H -4.393 -2.290 -1.831; H -4.400 -0.553 -1.432; H -4.322 -1.736 -0.139; H -2.307 -3.028 -2.638; H 1.061 -3.794 -2.329; H -0.269 -3.866 -3.513; H 0.993 -2.613 -3.625"}}, {"species": "Hacac", "name": "acetylacetone (enol)", "formula": "C5H8O2", "smiles": "CC(=O)/C=C(/C)O", "spin": "singlet"}], "run_times": ["search over shapes, conformers and spins, with the learned potential OrbMol-v2, 4 runs (2 to 31 atoms): 10 to 183 s each on 4 vCPUs (AMD EPYC, Intel Xeon).", "PBE0-D3(BJ) relaxations and vibrations, in the DFT code (31 atoms): 670 s on 16 vCPUs (AMD EPYC).", "single points in four functionals, with PBE0's charges and bond orders, in the DFT code, 2 runs (31 to 33 atoms): 167 to 184 s each on 16 vCPUs (AMD EPYC).", "PBE0-D3(BJ) relaxations and vibrations, in the DFT code, 2 runs (2 to 15 atoms): 3 to 47 s each on 4 vCPUs (AMD EPYC).", "single points in four functionals, with PBE0's charges and bond orders, in the DFT code, 2 runs (2 to 15 atoms): 10 to 66 s each on 4 vCPUs (AMD EPYC).", "PBE0-D3(BJ) relaxations and vibrations, in the DFT code (18 atoms): 190 s on 8 vCPUs (AMD EPYC).", "single points in four functionals, with PBE0's charges and bond orders, in the DFT code (18 atoms): 95 s on 8 vCPUs (AMD EPYC).", "PBE0 single points without and with spin–orbit coupling, in the DFT code, 2 runs (31 to 33 atoms): 19 s each on 16 vCPUs (AMD EPYC).", "CCSD(T) in a triple-zeta basis, and MP2 in a quadruple-zeta one, in the DFT code, 2 runs (31 to 33 atoms): 94 to 101 s each on one H200.", "PBE0 single points without and with spin–orbit coupling, in the DFT code, 2 runs (2 to 15 atoms): 3 to 7 s each on 4 vCPUs (AMD EPYC).", "CCSD(T) in a triple-zeta basis, and MP2 in a quadruple-zeta one, in the DFT code (2 atoms): 3 s on 4 vCPUs (AMD EPYC).", "PBE0 single points without and with spin–orbit coupling, in the DFT code (18 atoms): 11 s on 8 vCPUs (AMD EPYC).", "CCSD(T) in a triple-zeta basis, and MP2 in a quadruple-zeta one, in the DFT code (18 atoms): 340 s on 32 vCPUs (AMD EPYC).", "CCSD(T) in a triple-zeta basis, and MP2 in a quadruple-zeta one, in the DFT code (15 atoms): 54 s on 16 vCPUs (AMD EPYC).", "search for the saddle point, with the learned potential OrbMol-v2 (33 atoms): 919 s on 4 vCPUs (AMD EPYC).", "PBE0-D3(BJ) saddle search and vibrations, in the DFT code (33 atoms): 292 s on 16 vCPUs (AMD EPYC)."]}